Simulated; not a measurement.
{"formula": "Ca3YRhO6", "space_group": "R-3c", "property": "refractive index and optical absorption", "method": {"name": "r²SCAN by independent particles, moved to HSE06's gap, without excitons, local fields, phonons or spin–orbit coupling", "program": "dft", "known_error": "In our tests on 54 crystals with direct gaps over 1.2 eV, it missed the refractive index measured below the gap by 3% on average, while Abbe numbers were about a quarter too high, and absorption near the edge was often only half the measured."}, "notes": ["If this gap lies between the filled and the empty d levels of Rh, excitations within that shell can absorb light far below it.", "The onsets share the error of HSE06's gap. In our tests on 13 compounds of Ru, Rh or Os without moments, to which it gave under 2.3 eV, HSE06's gap was always wider than the measured one, by 0.35 eV on average.", "Coordinates of k are in the reciprocal axes of the conventional cell.", "The remaining notes are on the crystal's structure and ground state.", "In our tests on compounds of Rh, Ir, Pd, Pt or Au with oxygen or a halogen, the gap in r²SCAN was typically 30 to 50% narrower than HSE06's, which may itself be too wide."], "structure": {"cell": {"a": 9.339, "c": 11.086}, "sites": [["Ca", "18e", 0.3682, 0, 0.25], ["Y", "6a", 0, 0, 0.25], ["Rh", "6b", 0, 0, 0], ["O", "36f", 0.0281, 0.1894, 0.3892]], "relaxed_in": "r²SCAN", "starting_structure": "a guess, made by putting other elements into a known structure and scaling its cell"}, "values": {"refractive_index_at_long_wavelengths": 2.05, "electronic_permittivity": 4.22, "refractive_index_at_589_nm": 2.1, "refractive_index_at_589_nm_by_polarisation": {"across c": 2.06, "along c": 2.18}, "birefringence_at_long_wavelengths": 0.109, "birefringence_at_589_nm": 0.12, "abbe_number": 30, "onset_of_direct_absorption_at_1_per_μm_eV": 4.25, "onset_above_band_gap_eV": 0.12, "onset_of_direct_absorption_at_10_per_μm_eV": 4.46, "direct_absorption_at_589_nm_per_μm": 0, "efficiency_of_an_ideal_solar_cell_0.5_μm_thick_by_direct_absorption_percent": 0.0}, "ground_state": {"method": "r²SCAN", "program": "dft", "energy_above_hull_meV_per_atom": 37, "magnetic_order": "none"}, "notes_on_the_results": {"notes": ["Every transition is moved up by 1.51 eV, which makes the least direct gap 4.19 eV, as in HSE06. The band gap in HSE06 is 4.13 eV, and without phonons nothing is absorbed between the two.", "The transition across r²SCAN's least direct gap, at the zone-boundary point k = (0.5, 0.5, 0), is forbidden or nearly so: its Kane energy 2|p|²/m is under 0.01 eV. The first transition at that point whose mean Kane energy is 1 eV or more lies 1.75 eV higher.", "The polarisations' onsets lie close together: their spread, from where one reaches 1 per μm to where all do, is 0.06 eV.", "Up to 11 eV, the mean ε₂, smoothed by 0.1 eV, has 5 peaks, of which the lowest in energy and the most prominent are 1.3 at 4.6 eV, 5.6 at 6.4 eV, 6.5 at 8.3 eV and 5.8 at 10.5 eV."]}, "run_times": {"this_property": ["HSE06 single point with band energies (22 atoms, 32 k-points, bands at 1 k-point): 42 s on 16 vCPUs (AMD EPYC).", "r²SCAN single point with independent-particle optics, 2 runs (22 atoms, 54 k-points): 22 s (1 k-point for the optics, 84 empty bands) and 14 min (112 empty bands, k·p interpolation between the k-points) on 4 vCPUs (AMD EPYC).", "Together these used 67 vCPU-minutes."]}}